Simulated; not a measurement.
{"material": "Cu₃Au(111) on SiC(10−10) (4H structure)", "family": "metal films on covalent crystals", "design": {"metal": "Cu3Au(111)", "substrate": "4H-SiC(10-10)"}, "interface": "Cu₃Au(111) on SiC(10−10) (4H structure)", "metal_structure": "L1₂", "model": "A clean film on a clean face, at 0 K. It is strained to a common cell with at least six of its atoms to a layer, and never to a smaller one or a multiple of that, even where the two lattices match, so it usually meets the face at many different sites. The work of adhesion is the work to part them, or twice the metal's surface energy if that is less. The contact angle follows from it by the Young–Dupré equation.", "method": "r²SCAN+rVV10 with PAW at 450 eV, in the DFT code. The learned potential PET-MAD searched for the face's reconstruction and the film's placing, and DFT relaxed the lowest that it found, with the ceramic's lower half held and the film's outer layers rigid. There is no dipole correction. Each material's crystal and surface energy, and an insulator's band edges, were calculated once beforehand, and aren't among this design's timed runs.", "check_against_measurements": {"summary": "This method failed its check. The work of adhesion was compared with published wetting, mostly read at second hand. Nearly all is of liquid drops, whose works were divided by 0.78, the median ratio of the liquids' measured tensions to the calculated surface energies. On 27 pairs, changes were 0.65 J/m² off, where 0.45 was allowed and predicting none gives 0.61, and the values were 0.7 J/m² too high on average, perhaps because the measured faces were oxidised. Changes of metal on one crystal were 0.44 off, against 0.70, and changes of crystal 0.92, against 0.36. The angle was not scored, and the height and the barrier are unchecked. Only six of the listed crystals were compared, and no film of Sb, Bi or a compound.", "properties": {}}, "warnings": ["The film is perfectly ordered, and none of its elements is let gather at a face. Its contact angle is only formal."], "work_of_adhesion_J_per_m2": 2.53, "work_to_part_J_per_m2": 2.53, "work_to_part_before_sides_relax_J_per_m2": 3.37, "work_to_part_by_PET_MAD_J_per_m2": 2.29, "given_back_as_sides_relax_J_per_m2": {"film": 0.38, "ceramic": 0.46}, "contact_angle_degrees": 56, "metal_surface_energy_J_per_m2": 1.63, "ceramic_surface_energy_mean_of_both_faces_J_per_m2": 3.38, "first_layer_above_highest_ceramic_atom_angstrom": 1.69, "first_layer_to_nearest_ceramic_atom": {"Au–Si": {"least_angstrom": 2.39, "mean_angstrom": 2.73, "film_atoms": 4, "film_atoms_near_the_least": 2, "near_means_within_angstrom": 0.35}, "Au–C": {"least_angstrom": 2.19, "mean_angstrom": 2.76, "film_atoms": 4, "film_atoms_near_the_least": 2, "near_means_within_angstrom": 0.35}, "Cu–Si": {"least_angstrom": 2.29, "mean_angstrom": 2.69, "film_atoms": 12, "film_atoms_near_the_least": 7, "near_means_within_angstrom": 0.35}, "Cu–C": {"least_angstrom": 1.99, "mean_angstrom": 2.69, "film_atoms": 12, "film_atoms_near_the_least": 5, "near_means_within_angstrom": 0.35}}, "in_the_top_angstrom_of_a_cell_of_the_bare_face": "3 C and 3 Si", "area_angstrom2": 92.9, "film_principal_strains": [0.0134, -0.0422], "angle_as_laid_between_film_shortest_in_plane_bond_and_face_shortest_repeat_degrees": 28.6, "k_mesh": [3, 3, 1], "electron_barrier_with_HSE06_edges_eV": 1.82, "ceramic_HSE06_gap_on_its_mesh_eV": 3.14, "barrier_range_over_the_middle_atoms_eV": 0.78, "barrier_definition": "The bulk's HSE06 conduction edge, lined up on the electrostatic potential at the slab's middle atoms, less the slab's r²SCAN+rVV10 Fermi level. The range is the span of those atoms' line-ups. That span is between single sites of a thin, relaxed slab, and isn't the mean's error. In 173 test designs the innermost atoms alone moved the mean by at most about 0.25 eV.", "bulk_HSE06_and_r2SCAN_edges_seconds_on_16_CPUs": 20, "crystals": ["SiC is indexed in P63mc, with a = 3.075 Å, c = 10.067 Å, as DFT relaxed it. It started from the Materials Project's entry mp-11714, which PET-MAD relaxed first.", "Cu₃Au is indexed in Pm-3m, with a = 3.716 Å, as DFT relaxed it. It started from the Crystallography Open Database's entry 9013496, which PET-MAD relaxed first."], "structure_relaxed_by_PET_MAD": {"cell_angstrom": [[9.224, 0.0, 0.0], [0.0, 10.067, 0.0], [0.0, 0.0, 28.978]], "elements": ["Si", "Si", "Si", "C", "C", "C", "Si", "Si", "Si", "Si", "Si", "Si", "C", "C", "C", "C", "C", "C", "Si", "Si", "Si", "C", "C", "C", "Si", "Si", "Si", "C", "C", "C", "Si", "Si", "Si", "Si", "Si", "Si", "C", "C", "C", "C", "C", "C", "Si", "Si", "Si", "C", "C", "C", "Si", "Si", "Si", "C", "C", "C", "Si", "Si", "Si", "Si", "Si", "Si", "C", "C", "C", "C", "C", "C", "Si", "Si", "Si", "C", "C", "C", "Si", "Si", "Si", "C", "C", "C", "Si", "Si", "Si", "Si", "Si", "Si", "C", "C", "C", "C", "C", "C", "Si", "Si", "Si", "C", "C", "C", "Cu", "Cu", "Cu", "Cu", "Cu", "Cu", "Cu", "Cu", "Cu", "Cu", "Cu", "Cu", "Au", "Au", "Au", "Au", "Cu", "Cu", "Cu", "Cu", "Cu", "Cu", "Cu", "Cu", "Cu", "Cu", "Cu", "Cu", "Au", "Au", "Au", "Au", "Cu", "Cu", "Cu", "Cu", "Cu", "Cu", "Cu", "Cu", "Cu", "Cu", "Cu", "Cu", "Au", "Au", "Au", "Au", "Cu", "Cu", "Cu", "Cu", "Cu", "Cu", "Cu", "Cu", "Cu", "Cu", "Cu", "Cu", "Au", "Au", "Au", "Au"], "positions_angstrom": [[1.537, 7.661, 5.551], [4.612, 7.661, 5.551], [7.687, 7.661, 5.551], [1.537, 9.376, 5.5], [4.612, 9.376, 5.5], [7.687, 9.376, 5.5], [9.224, 0.084, 6.136], [3.075, 0.084, 6.136], [6.149, 0.084, 6.136], [0.0, 4.964, 6.415], [3.075, 4.964, 6.415], [6.15, 4.964, 6.415], [0.0, 1.916, 6.32], [3.075, 1.916, 6.32], [6.15, 1.916, 6.32], [0.0, 6.797, 6.117], [3.075, 6.797, 6.117], [6.15, 6.797, 6.117], [1.538, 2.467, 7.105], [4.612, 2.467, 7.105], [7.687, 2.467, 7.105], [1.538, 4.372, 7.177], [4.612, 4.372, 7.177], [7.687, 4.372, 7.177], [0.0, 7.592, 8.034], [3.075, 7.592, 8.034], [6.149, 7.592, 8.034], [0.0, 9.459, 8.021], [3.075, 9.459, 8.021], [6.149, 9.459, 8.021], [1.537, 0.012, 8.9], [4.612, 0.012, 8.9], [7.687, 0.012, 8.9], [1.537, 5.043, 8.969], [4.612, 5.043, 8.969], [7.687, 5.043, 8.969], [1.537, 1.894, 8.959], [4.612, 1.894, 8.959], [7.687, 1.894, 8.959], [1.537, 6.922, 8.884], [4.612, 6.922, 8.884], [7.687, 6.922, 8.884], [0.0, 2.517, 9.816], [3.075, 2.517, 9.816], [6.149, 2.517, 9.816], [0.0, 4.41, 9.816], [3.075, 4.41, 9.816], [6.149, 4.41, 9.816], [1.536, 7.571, 10.72], [4.612, 7.571, 10.728], [7.682, 7.571, 10.728], [1.542, 9.451, 10.7], [4.617, 9.451, 10.707], [7.685, 9.451, 10.706], [9.228, 0.004, 11.583], [3.081, 0.005, 11.592], [6.151, -0.006, 11.61], [-0.004, 5.05, 11.613], [3.074, 5.051, 11.614], [6.145, 5.056, 11.607], [0.004, 1.894, 11.589], [3.075, 1.895, 11.587], [6.156, 1.884, 11.588], [-0.002, 6.93, 11.596], [3.072, 6.933, 11.601], [6.144, 6.94, 11.626], [1.538, 2.54, 12.445], [4.619, 2.537, 12.424], [7.691, 2.538, 12.438], [1.534, 4.435, 12.488], [4.618, 4.42, 12.469], [7.673, 4.417, 12.463], [3.067, 7.542, 13.441], [6.148, 7.539, 13.503], [-0.013, 7.538, 13.435], [3.094, 9.433, 13.383], [6.156, 9.433, 13.437], [9.228, 9.434, 13.364], [1.549, 10.027, 14.266], [4.609, 10.063, 14.301], [7.718, 10.068, 14.26], [1.538, 5.105, 14.312], [4.606, 5.04, 14.285], [7.668, 5.046, 14.268], [1.547, 1.845, 14.212], [4.623, 1.875, 14.178], [7.702, 1.874, 14.21], [1.526, 6.972, 14.322], [4.583, 6.894, 14.294], [7.691, 6.898, 14.297], [9.25, 2.549, 15.024], [3.084, 2.572, 14.962], [6.154, 2.514, 15.016], [9.219, 4.372, 15.008], [3.064, 4.382, 15.054], [6.139, 4.373, 15.142], [15.318, 3.37, 17.134], [10.72, 10.611, 16.756], [15.33, 8.409, 16.9], [10.692, 6.151, 17.127], [15.401, 5.718, 16.782], [10.671, 3.064, 17.195], [15.322, 10.897, 16.95], [10.712, 8.262, 15.968], [12.833, 4.56, 16.964], [8.512, 1.983, 17.178], [13.139, 9.584, 16.604], [8.215, 7.1, 16.255], [8.612, 4.64, 17.118], [12.982, 1.946, 17.196], [8.328, 9.594, 16.627], [13.189, 7.084, 16.576], [9.261, 3.241, 19.265], [13.926, 10.73, 19.215], [9.489, 8.11, 18.474], [13.976, 5.734, 18.967], [9.33, 5.771, 19.261], [13.903, 3.243, 19.225], [9.31, 10.622, 19.126], [13.964, 8.233, 19.024], [7.032, 4.51, 19.195], [11.556, 1.923, 19.273], [7.065, 9.499, 19.088], [11.793, 7.002, 19.115], [11.607, 4.497, 19.191], [6.978, 1.954, 19.198], [11.657, 9.476, 18.984], [7.083, 7.016, 18.961], [7.82, 5.744, 21.332], [12.432, 3.227, 21.332], [7.82, 10.777, 21.332], [12.432, 8.26, 21.332], [7.82, 3.227, 21.332], [12.432, 10.777, 21.332], [7.82, 8.26, 21.332], [12.432, 5.744, 21.332], [10.126, 4.485, 21.332], [14.738, 1.969, 21.332], [10.126, 9.519, 21.332], [14.738, 7.002, 21.332], [14.738, 4.485, 21.332], [10.126, 1.969, 21.332], [14.738, 9.519, 21.332], [10.126, 7.002, 21.332], [15.507, 3.227, 23.478], [10.895, 10.777, 23.478], [15.507, 8.26, 23.478], [10.895, 5.744, 23.478], [15.507, 5.744, 23.478], [10.895, 3.227, 23.478], [15.507, 10.777, 23.478], [10.895, 8.26, 23.478], [13.201, 4.485, 23.478], [8.589, 1.969, 23.478], [13.201, 9.519, 23.478], [8.589, 7.002, 23.478], [8.589, 4.485, 23.478], [13.201, 1.969, 23.478], [8.589, 9.519, 23.478], [13.201, 7.002, 23.478]]}, "structure_relaxed_by_DFT": {"cell_angstrom": [[9.224, 0.0, 0.0], [0.0, 10.067, 0.0], [0.0, 0.0, 28.978]], "elements": ["Si", "Si", "Si", "C", "C", "C", "Si", "Si", "Si", "Si", "Si", "Si", "C", "C", "C", "C", "C", "C", "Si", "Si", "Si", "C", "C", "C", "Si", "Si", "Si", "C", "C", "C", "Si", "Si", "Si", "Si", "Si", "Si", "C", "C", "C", "C", "C", "C", "Si", "Si", "Si", "C", "C", "C", "Si", "Si", "Si", "C", "C", "C", "Si", "Si", "Si", "Si", "Si", "Si", "C", "C", "C", "C", "C", "C", "Si", "Si", "Si", "C", "C", "C", "Si", "Si", "Si", "C", "C", "C", "Si", "Si", "Si", "Si", "Si", "Si", "C", "C", "C", "C", "C", "C", "Si", "Si", "Si", "C", "C", "C", "Cu", "Cu", "Cu", "Cu", "Cu", "Cu", "Cu", "Cu", "Cu", "Cu", "Cu", "Cu", "Au", "Au", "Au", "Au", "Cu", "Cu", "Cu", "Cu", "Cu", "Cu", "Cu", "Cu", "Cu", "Cu", "Cu", "Cu", "Au", "Au", "Au", "Au", "Cu", "Cu", "Cu", "Cu", "Cu", "Cu", "Cu", "Cu", "Cu", "Cu", "Cu", "Cu", "Au", "Au", "Au", "Au", "Cu", "Cu", "Cu", "Cu", "Cu", "Cu", "Cu", "Cu", "Cu", "Cu", "Cu", "Cu", "Au", "Au", "Au", "Au"], "positions_angstrom": [[1.537, 7.661, 5.551], [4.612, 7.661, 5.551], [7.687, 7.661, 5.551], [1.537, 9.376, 5.5], [4.612, 9.376, 5.5], [7.687, 9.376, 5.5], [9.224, 0.084, 6.136], [3.075, 0.084, 6.136], [6.149, 0.084, 6.136], [0.0, 4.964, 6.415], [3.075, 4.964, 6.415], [6.15, 4.964, 6.415], [0.0, 1.916, 6.32], [3.075, 1.916, 6.32], [6.15, 1.916, 6.32], [0.0, 6.797, 6.117], [3.075, 6.797, 6.117], [6.15, 6.797, 6.117], [1.538, 2.467, 7.105], [4.612, 2.467, 7.105], [7.687, 2.467, 7.105], [1.538, 4.372, 7.177], [4.612, 4.372, 7.177], [7.687, 4.372, 7.177], [0.0, 7.592, 8.034], [3.075, 7.592, 8.034], [6.149, 7.592, 8.034], [0.0, 9.459, 8.021], [3.075, 9.459, 8.021], [6.149, 9.459, 8.021], [1.537, 0.012, 8.9], [4.612, 0.012, 8.9], [7.687, 0.012, 8.9], [1.537, 5.043, 8.969], [4.612, 5.043, 8.969], [7.687, 5.043, 8.969], [1.537, 1.894, 8.959], [4.612, 1.894, 8.959], [7.687, 1.894, 8.959], [1.537, 6.922, 8.884], [4.612, 6.922, 8.884], [7.687, 6.922, 8.884], [0.0, 2.517, 9.816], [3.075, 2.517, 9.816], [6.149, 2.517, 9.816], [0.0, 4.41, 9.816], [3.075, 4.41, 9.816], [6.149, 4.41, 9.816], [1.536, 7.569, 10.711], [4.611, 7.57, 10.719], [7.681, 7.569, 10.718], [1.54, 9.45, 10.7], [4.616, 9.45, 10.707], [7.683, 9.449, 10.704], [9.224, 0.003, 11.581], [3.078, 0.005, 11.589], [6.15, -0.004, 11.606], [-0.004, 5.05, 11.601], [3.073, 5.051, 11.604], [6.145, 5.056, 11.597], [0.002, 1.892, 11.588], [3.072, 1.893, 11.585], [6.155, 1.882, 11.586], [-0.004, 6.928, 11.584], [3.071, 6.931, 11.592], [6.143, 6.937, 11.614], [1.536, 2.535, 12.442], [4.618, 2.534, 12.417], [7.688, 2.535, 12.435], [1.533, 4.43, 12.475], [4.618, 4.416, 12.458], [7.674, 4.413, 12.452], [3.067, 7.549, 13.426], [6.146, 7.542, 13.479], [-0.013, 7.546, 13.412], [3.087, 9.436, 13.374], [6.154, 9.434, 13.432], [9.222, 9.436, 13.354], [1.54, 10.015, 14.279], [4.603, 10.066, 14.288], [7.716, 10.066, 14.257], [1.535, 5.11, 14.278], [4.607, 5.043, 14.267], [7.666, 5.046, 14.249], [1.543, 1.839, 14.207], [4.618, 1.874, 14.17], [7.697, 1.874, 14.209], [1.524, 6.969, 14.291], [4.583, 6.895, 14.278], [7.692, 6.896, 14.268], [9.25, 2.546, 15.022], [3.075, 2.565, 14.958], [6.147, 2.518, 15.005], [9.22, 4.373, 14.979], [3.059, 4.378, 15.008], [6.138, 4.371, 15.114], [15.31, 3.372, 17.134], [10.725, 10.562, 16.767], [15.334, 8.39, 16.863], [10.719, 6.098, 17.04], [15.406, 5.72, 16.757], [10.683, 3.038, 17.157], [15.317, 10.882, 16.911], [10.726, 8.245, 15.97], [12.821, 4.528, 16.92], [8.527, 1.972, 17.159], [13.14, 9.557, 16.569], [8.233, 7.078, 16.234], [8.624, 4.616, 17.073], [12.984, 1.924, 17.154], [8.323, 9.59, 16.589], [13.192, 7.052, 16.557], [9.257, 3.234, 19.22], [13.932, 10.721, 19.164], [9.485, 8.11, 18.44], [13.973, 5.715, 18.928], [9.335, 5.773, 19.199], [13.883, 3.225, 19.191], [9.305, 10.611, 19.096], [13.96, 8.214, 19.001], [7.038, 4.509, 19.148], [11.555, 1.917, 19.22], [7.07, 9.491, 19.061], [11.778, 6.99, 19.046], [11.591, 4.49, 19.134], [6.976, 1.947, 19.144], [11.656, 9.465, 18.978], [7.085, 7.011, 18.912], [7.827, 5.742, 21.267], [12.439, 3.225, 21.267], [7.827, 10.775, 21.267], [12.439, 8.258, 21.267], [7.827, 3.225, 21.267], [12.439, 10.775, 21.267], [7.827, 8.258, 21.267], [12.439, 5.742, 21.267], [10.133, 4.483, 21.267], [14.745, 1.967, 21.267], [10.133, 9.516, 21.267], [14.745, 7.0, 21.267], [14.745, 4.483, 21.267], [10.133, 1.967, 21.267], [14.745, 9.516, 21.267], [10.133, 7.0, 21.267], [15.514, 3.225, 23.412], [10.901, 10.775, 23.412], [15.514, 8.258, 23.412], [10.901, 5.742, 23.412], [15.514, 5.742, 23.412], [10.902, 3.225, 23.412], [15.514, 10.775, 23.412], [10.902, 8.258, 23.412], [13.208, 4.483, 23.412], [8.595, 1.967, 23.412], [13.208, 9.517, 23.412], [8.595, 7.0, 23.412], [8.595, 4.483, 23.412], [13.208, 1.967, 23.412], [8.595, 9.517, 23.412], [13.208, 7.0, 23.412]]}, "run_times": ["search of a film's placings with PET-MAD (160 atoms): 148 s on 16 vCPUs (AMD EPYC).", "r²SCAN+rVV10 relaxation of a slab, 5 runs (64 to 160 atoms): 154 to 2,382 s each on 16 vCPUs (AMD EPYC, Intel Xeon).", "r²SCAN+rVV10 levels of a slab (160 atoms): 237 s on 16 vCPUs (Intel Xeon)."]}